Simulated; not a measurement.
{"formula": "Mg2ZnInGa", "space_group": "P2_1/m", "property": "orbital make-up of the electronic states", "method": {"name": "r²SCAN, with Löwdin's projections of the states", "program": "our DFT code", "known_error": "In our tests on 61 crystals, our DFT code and VASP agreed within 0.05 eV on a centre and 1 point on a share nine times in ten, but another choice of orbitals often changes a share by 10 to 60% of itself, and typically moves a centre by 0.1 eV, or by 0.3 for an early metal's d and 0.7 for a metal's p."}, "notes": ["Our DFT code projects the states on free atoms' orbitals, made orthogonal by Löwdin's method, and our own script averages over energy, so counts and shares are approximate.", "A shell's centre is the mean energy of the middle 80% of its filled states, over all its element's atoms, and its marks are the means around their 10% and 90% points. Its count includes its share of the bonds, so a formally empty shell has one too.", "In our tests against measurement (in arXiv:1505.05245 and arXiv:2007.11150), r²SCAN put the d states of Zn and Cd 1.6 to 3.2 eV too high.", "Energies are from the Fermi level, and states are counted down to −17 eV. A shell may have gaps between its marks, so its centre is a mean and needn't be a level. Weight in a distant band can pull a mark far out, and the centre too.", "Densities of states are of both spins, and are converged to about 5%, except beside narrow peaks and in dips. Those at the Fermi level are averaged over about 0.1 eV, so beside a steep edge they take in its tail.", "The rest of the states lies in shells that aren't named, such as most elements' outer s, or in no orbital, as between the atoms. Most metals' empty p shells aren't projected on, so their neighbours' counts and shares take in part of that weight.", "These states are calculated without spin–orbit coupling, which would split In 5p."], "caution": "The crystal's structure or ground state is in some doubt; see the notes after the results.", "values": {"filled_shells": {"Zn 3d": {"electrons_per_atom": 9.9, "centre_eV": -7.84, "lower_mark_eV": -8.1, "upper_mark_eV": -7.6}, "In 5s": {"electrons_per_atom": 1.5, "centre_eV": -5.53, "lower_mark_eV": -8.2, "upper_mark_eV": -1.8}, "In 5p": {"electrons_per_atom": 2.8, "centre_eV": -2.58, "lower_mark_eV": -6.4, "upper_mark_eV": -0.4}, "Ga 4s": {"electrons_per_atom": 1.6, "centre_eV": -6.14, "lower_mark_eV": -9.3, "upper_mark_eV": -2.0}, "Ga 4p": {"electrons_per_atom": 3.2, "centre_eV": -2.84, "lower_mark_eV": -7.1, "upper_mark_eV": -0.5}}, "states_at_the_fermi_level_per_eV_per_atom": 0.31, "mean_states_per_eV_per_atom_in_ranges_from_the_fermi_level": {"−1.5 to 0 eV": 0.37, "−0.3 to 0 eV": 0.36, "0 to 0.3 eV": 0.28, "0 to 1.5 eV": 0.3}, "shares_at_the_fermi_level_percent": {"In 5p": 34, "Ga 4p": 31, "Ga 4s": 4, "In 5s": 3, "Zn 3d": 1, "the rest": 28}, "states_at_the_fermi_level_per_eV_per_atom_of_its_element": {"Zn 3d": 0.009, "In 5s": 0.048, "In 5p": 0.53, "Ga 4s": 0.057, "Ga 4p": 0.48}}, "structure": {"cell": {"a": 6.501, "b": 4.043, "c": 7.829, "beta": 89.81}, "sites": [["Mg", "2e", -0.0198, 0.25, 0.3238], ["Mg", "2e", 0.4943, 0.25, 0.1986], ["Zn", "2e", 0.7192, 0.25, 0.624], ["In", "2e", 0.8357, 0.25, 0.9574], ["Ga", "2e", 0.3257, 0.25, 0.5721]], "relaxed_in": "r²SCAN", "starting_structure": "a calculated one from the Alexandria database"}, "ground_state": {"method": "r²SCAN", "program": "our DFT code", "energy_above_hull_meV_per_atom": 65, "magnetic_order": "none"}, "notes_on_the_results": {"notes": ["Within 1.5 eV of the Fermi level the density of states, per eV and atom and averaged over about 0.1 eV, is highest (0.40) at −1.15 eV. Within 1.5 eV of the Fermi level it is lowest (0.24) at +0.50 eV.", "The remaining notes are on the crystal's structure and ground state.", "The crystal's relaxation moved far from the starting structure."]}, "run_times": {"this_property": ["Our DFT code, r²SCAN single point with density of states (10 atoms, 270 k-points, 1,440-point k-mesh for the density of states): 46 s on 16 vCPUs (Intel Xeon)."]}}